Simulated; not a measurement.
{"fragment": "cyclo[CH2CH2CHCHCH]", "formula": "C5H7", "face": "PtSi(011)", "about": "Part of a network of reactions for the thermal atomic layer deposition of PtSi on itself. The slab was cut from the crystal at rev-vdW-DF2's lattice (a = 5.657, b = 3.626, c = 5.967 Å), and is 8.2 Å thick, with its lowest 50% of atoms held and Si outermost. In rev-vdW-DF2 it had the lowest surface energy of 37 endings of 9 low-index faces that aren't polar, each in its smallest cell, at chemical potentials midway between those of the film's equilibria with its two neighbouring solids. In rev-vdW-DF2's tests of this slab with Cl, CO and an adatom, a finer k-mesh than the energies' moved an energy of adsorption by up to 0.02 eV (1.4%), and more held layers by 0.11 eV (9.7%), where the percentages are of those energies' mean size.", "method": "Plane-wave PAW DFT. rev-vdW-DF2 made the structures and vibrations, from starts that learned potentials proposed, and r²SCAN+rVV10, optB88-vdW and RPBE are single points on those structures. optB88-vdW is close kin to rev-vdW-DF2, so their agreement shows little, and RPBE has no dispersion, so it binds large fragments too weakly. A star marks what is adsorbed. Each fragment is alone in its cell on a clean face, where a film that grows is crowded and rough. Energies are electronic, with no zero-point energy unless they say so. The slab is Pt48Si48, with its lowest 48 atoms held, in a cell of 1.58 nm² by 25 Å, with a dipole correction. Its k-mesh is 2×2 shifted for structures and 2×2 shifted for energies, which are extrapolated from a Gaussian smearing of 0.2 eV. Each energy had a search for lower electronic states. rev-vdW-DF2's also tested for a magnet, and the other methods have spin only where it found one. Free molecules and solids were relaxed in rev-vdW-DF2 too, in cells and meshes of their own, and each method has one cutoff for them and the slab. Atoms count as bonded within 1.22 times the sum of their covalent radii plus 0.1 Å, and hollows of different stacking aren't told apart. Wavenumbers are with the slab held still, so by the reduced mass the stretch of a bond to one of its atoms is too low, by up to about half where that atom is much the lighter.", "search": "The learned potential PET-MAD relaxed 112 starts, which were made by docking it at random sites. It then tried 96 changes to the lowest. Another learned potential relaxed 144 more starts. DFT relaxed 4 of the proposed structures.", "known_errors": ["Against 9 binding energies of H, O and small molecules on Ru, Rh and Ir, derived from measurements, the mean absolute error was 0.33 eV (29% of the mean size) in rev-vdW-DF2, 0.49 (43%) in r²SCAN+rVV10, 0.33 (29%) in optB88-vdW and 0.29 (25%) in RPBE. In rev-vdW-DF2, all of them were too strong. RPBE's error is mostly that of NH₃ and two alkanes, which it binds too weakly or not at all. In rev-vdW-DF2, 7 differences between them of over 0.2 eV (0.61 on average) were 25% off, and 100% had the right sign. So rev-vdW-DF2 missed our pass mark (0.2 eV and 25%, with differences under 50% off and 85% right in sign). Trends between faces are barely tested. No measured case had a halogen, a precursor or a large ligand, or was on Mo or a compound.", "A random 75 early fragments were searched again, about three times as hard and from another seed. In rev-vdW-DF2 that found a state over 0.1 eV lower (3% of a mean formation energy) in 6 of them, by at most 0.8 eV. The larger ones among them had had about 50 to 65 starts on PET-MAD, where later ones have 112."], "formation_energy_eV": {"reaction": "5 CH4(g) → cyclo[CH2CH2CHCHCH]* + 6.5 H2(g)", "rev-vdW-DF2": 3.54, "r²SCAN+rVV10": 3.85, "optB88-vdW": 3.59, "RPBE": 5.07, "range": "1.53 eV, 38% of their mean size (0.31 eV without RPBE)", "signs": "agree"}, "in_rev-vdW-DF2": {"bonded": "C to 1 Pt; C to 1 Si (×2)", "bonds_to_the_slab_Å": {"C1–Pt(s)": [2.29], "C3–Si(s)": [1.92], "C11–Si(s)": [1.9]}, "own_bonds_Å": {"C1–C3": 1.53, "C3–C5": 1.54, "C5–C8": 1.54, "C1–C11": 1.54, "C8–C11": 1.55}, "bader_charge_e": -1.17, "bader_charges_e": {"C1": -0.12, "C3": -0.6, "C5": 0.04, "C8": 0.04, "C11": -0.62}, "work_function_eV": {"clean": 5.07, "with_it": 4.61}, "d_band_centre_of_the_bonded_atoms_when_clean_eV": -3.52, "largest_move_of_a_slab_atom_Å": 0.09, "poses_and_their_eV_above_it_on_the_structures_mesh": [["C to 1 Pt; C to 1 Si (×2)", 0.0], ["C to 1 Pt; C to 1 Si (×2)", 0.12], ["C to 1 Si (×2)", 0.19], ["C to 1 Si", 0.26]], "structure_Å": "C1 0.00 0.00 1.31; H2 -1.03 0.18 1.64; C3 1.04 1.07 1.66; H4 0.57 2.02 1.95; C5 1.92 0.45 2.76; H6 1.45 0.63 3.74; H7 2.93 0.88 2.79; C8 1.94 -1.06 2.45; H9 2.80 -1.29 1.80; H10 2.05 -1.67 3.36; C11 0.60 -1.36 1.73; H12 -0.10 -1.95 2.33; Pt(s) -0.18 0.10 -0.96; Si(s) 1.84 1.32 -0.06; Si(s) 0.68 -2.01 -0.06"}, "run_times": ["a search for a fragment's poses with the learned potential PET-MAD (108 atoms): 907 s on 16 vCPUs (Intel Xeon).", "relaxations with a learned potential, and not DFT (108 atoms): 22 s on one shared H100.", "rev-vdW-DF2 relaxation of a slab, 5 runs (96 to 108 atoms): 43 to 734 s each on 16 vCPUs (AMD EPYC, Intel Xeon).", "rev-vdW-DF2 single point on a slab, with a search for lower electronic states, 3 runs (96 to 108 atoms): 25 to 561 s each on 16 vCPUs (AMD EPYC, Intel Xeon).", "r²SCAN+rVV10 single point on a slab, with a search for lower electronic states, 2 runs (96 to 108 atoms): 137 to 180 s each on 16 vCPUs (AMD EPYC).", "optB88-vdW single point on a slab, with a search for lower electronic states, 2 runs (96 to 108 atoms): 42 s each on 16 vCPUs (AMD EPYC).", "RPBE single point on a slab, with a search for lower electronic states, 2 runs (96 to 108 atoms): 25 to 40 s each on 16 vCPUs (AMD EPYC).", "rev-vdW-DF2 force constants of an adsorbate by finite differences in the DFT code, 2 runs (108 atoms): 1,250 to 1,477 s each on 16 vCPUs (Intel Xeon)."]}